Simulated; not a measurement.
{"formula": "Ag2SbCl8", "space_group": "C2/m", "property": "Mössbauer parameters", "of": {"nucleus": "121Sb"}, "method": {"name": "r²SCAN+rVV10", "program": "dft", "known_error": "In our tests its isomer shifts missed 16 measured ones by 0.5 mm/s on average, and its quadrupole couplings missed 83 measured ones of various elements, three of them Sb's, by 10% in the median."}, "notes": ["The parameters are for atoms at rest. Velocities are for the γ ray of 37.13 keV. The coupling is eQVzz, for the ground level's tabulated quadrupole moment Q of −543 mb (Stone, IAEA, INDC(NDS)-0833, 2021).", "The isomer shift is against InSb, from the density at the nucleus by a straight line that is fitted to the measured shifts of 16 sites. In our tests that line put InSb itself at +0.47 mm/s, and not at zero. How well it ranks similar crystals hasn't been tested.", "Spin–orbit coupling is left out, which can move the gradients at and beside Sb. In our tests it moved some heavy elements' by next to nothing, and Bi's in Bi₂Se₃ by over half."], "caution": "The crystal's structure or ground state is in some doubt; see the notes after the results.", "structure": {"cell": {"a": 9.989, "b": 9.627, "c": 6.175, "beta": 105.05}, "sites": [["Ag", "4i", 0.3254, 0, 0.477], ["Sb", "2a", 0, 0, 0], ["Cl", "4i", 0.1516, 0, 0.7564], ["Cl", "4i", 0.4726, 0, 0.2063], ["Cl", "8j", 0.1422, 0.1776, 0.2269]], "relaxed_in": "r²SCAN+rVV10", "starting_structure": "a calculated one from the Alexandria database"}, "values": {"sites": {"Sb": {"isomer_shift_mm_per_s": 3.1, "quadrupole_coupling_mm_per_s": 1.11, "Vzz_1e21_V_per_m2": -2.53, "asymmetry": 0.8, "Vzz_axis": "towards a neighbouring Cl"}}}, "ground_state": {"method": "r²SCAN+rVV10", "program": "dft", "energy_above_hull_meV_per_atom": 79, "magnetic_order": "none"}, "notes_on_the_results": {"notes": ["By Löwdin's projections, Sb's valence shell holds 1.34 s and 2.14 p electrons, of which the p orbital along the axis of Vzz holds 0.71 electrons, and the two across it 0.71 each on average. These counts move charge from anions to cations, so they compare only between sites with like neighbours, and to about 0.03 electron. In our tests an imbalance of under 0.2 electron followed the gradient poorly. In a few test crystals an s electron was worth about −19 mm/s of shift, and a p electron +1.", "The remaining notes are on the crystal's structure and ground state.", "The ground state's Fermi level lies about 0.5 eV below a gap of about 0.4 eV, with 1 hole between them for every 11 atoms.", "By the formula's charges, there are holes on its Ag or its anions, which r²SCAN+rVV10 may spread too far. So the real crystal may have moments or a gap, as most other salts with such holes do in our calculations."]}, "run_times": {"this_property": ["r²SCAN+rVV10 single point with electric field gradients, 2 runs (11 atoms): 14 s (320 k-points) and 30 s (768 k-points) on 16 vCPUs (Intel Xeon).", "r²SCAN+rVV10 single point (11 atoms, 320 k-points): 26 s on 16 vCPUs (Intel Xeon).", "Together these used 19 vCPU-minutes."]}}